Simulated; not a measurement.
{"reaction": "[InMe3]2 → 2 InMe3", "what": "Splitting the dimer of trimethylindium (TMIn), in the gas", "ligands": {"Me": "methyl"}, "about": "Each species is calculated as one uncharged molecule in vacuum, in its lowest form found, whatever its form in a real solid, liquid or vapour. Molecules are chosen to fill series, and some have never been made.", "series": ["Splitting the dimer of MMe3, in the gas", "Splitting the dimer of InMe2Z, in the gas", "Splitting the dimer of InZ3, in the gas"], "method": {"program": "The DFT code, in Gaussian basis sets, with all electrons and scalar relativity (X2C).", "structures": "Shapes, conformers and spins were searched with the learned potential OrbMol-v2. The lowest few of each spin were then relaxed in PBE0-D3(BJ), which also gave the harmonic vibrations. That used x2c-TZVPPall on C and H, and the energies' basis on other atoms.", "energies": "Single points on those structures, each with a search for lower electronic states, in x2c-TZVPPall (quadruple zeta from K on) with added diffuse functions, and with no counterpoise correction. Open shells are unrestricted, and so is a singlet where that lowers it. Each species has the spin that is lowest in ωB97M-V, which is the main method. ωB97M(2) is a double hybrid.", "CCSD(T)": "On restricted Hartree–Fock orbitals, in x2c-TZVPPall, plus MP2's change on going to x2c-QZVPPall with added diffuse functions. Hf to Hg instead have cc-pwCVTZ-PP and cc-pwCVQZ-PP, with core potentials. The valence is correlated, with any shells just under it, and the rest is frozen. It isn't extrapolated to a complete basis.", "thermal_terms": "An ideal gas at 1 bar, of rigid rotors with PBE0-D3(BJ)'s unscaled harmonic vibrations. The entropy of modes under about 100 cm⁻¹ is damped by Grimme's formula. Only one conformer counts, so entropies and free energies of floppy molecules are rough. All the methods share these terms, and the spin–orbit shift.", "charges_and_bond_orders": "Intrinsic charges and spin populations come from the DFT code's own form of intrinsic atomic orbitals, and bond orders are Wiberg–Mayer indices in similar orbitals.", "spin_orbit_coupling": "Its shift is that of self-consistent two-component PBE0, in a triple-zeta basis with spin–orbit core potentials on heavy atoms. A light degenerate radical has its first-order lowering instead, and a free F, Cl or Br atom has its hydride's shift plus that lowering (an atom's from the DFT code's built-in PBE atom)."}, "check_against_measurements": "On 20 measured enthalpies of splitting dimers (halides of Li, Na, K, Al, Ga, In, Sn and Fe, and Al2Me6), ωB97M-V is off by a mean of 5 kJ/mol (3.1%), and passes the marks that were set beforehand. Its changes between like molecules are 14% off, and 28 of the 28 clear ones have the right sign. The other methods' mean errors are PBE0-D3(BJ) 3.7%, r²SCAN-D4 3.7%, ωB97M(2) 2.9%, CCSD(T) 1.5% on 12. CCSD(T)'s leaves out 2 cases with a free Cu atom or opposed spins, withheld by a rule made after this check showed that such values can be far off.", "check_of_the_search": "Of 139 random reactions that were searched again, with 2.5 times the effort and other random starts, 0 of 263 species and 2 of 32 saddles came out over 4 kJ/mol lower. The largest fall in a barrier was 41 kJ/mol (13%). The reaction enthalpies moved by a mean of 0.1 kJ/mol (0.04%). That leaves out 1 whose repeat hadn't ended.", "products_less_reactants": {"enthalpy_at_298_K_kJ_per_mol": {"ωB97M-V": 35.7, "PBE0-D3(BJ)": 32.5, "r²SCAN-D4": 39.8, "ωB97M(2)": 34.7, "CCSD(T)": 36.1}, "agreement": "The 5 values agree on its sign. They span 7 kJ/mol, or 20% of ωB97M-V's.", "its_parts_kJ_per_mol": {"ωB97M-V electronic energy": 41.6, "spin–orbit shift": -0.3, "PBE0-D3(BJ) zero-point energy": -5.8, "heating to 298 K": 0.1}, "PBE0-D3(BJ)_entropy_at_298_K_J_per_mol_K": 177, "ωB97M-V_Gibbs_energy_at_1_bar_kJ_per_mol": {"298 K": -17, "500 K": -54, "700 K": -90}, "D3(BJ)_dispersion's_part_of_PBE0's_value_kJ_per_mol": 22.8}, "ceilings_on_the_rate": {"method": "A rough ceiling, as no path was searched: the equilibrium constant, times the rate at which the two products would rejoin if every collision of hard spheres 5 Å across did so, and at most kT/h. A barrier to rejoining, a change of spin or the need to line up makes the real rate lower, perhaps by powers of ten. It's the forward rate alone, in the high-pressure limit, so a small molecule at a reactor's pressure can be far slower, and a surface far faster. The rates aren't checked against measurements, and an error of 10 kJ/mol changes one 8-fold at 300 °C. The methods share their entropies, whose error can be tenfold too, and isn't in the spread.", "200 °C": "In every method it's at the cap that kT/h sets, 10^13.0 per s, so the energies don't limit it.", "300 °C": "In every method it's at the cap that kT/h sets, 10^13.1 per s, so the energies don't limit it.", "400 °C": "In every method it's at the cap that kT/h sets, 10^13.1 per s, so the energies don't limit it."}, "species": [{"species": "[InMe3]2", "name": "trimethylindium dimer", "formula": "C6H18In2", "spin": "singlet", "starts_relaxed": {"by the learned potential": 40, "by DFT, until clearly higher": 2}, "in_PBE0-D3(BJ)": {"bonds_to_the_centre": [{"ligand": "Me", "count": 4, "distances_Å": {"In–C": 2.155}, "bond_order": 0.86, "relaxed_force_constant_N_per_m": 190, "ligand's_intrinsic_charge_e": -0.32}, {"ligand": "Me", "count": 2, "binds": "bridging", "distances_Å": {"In–C": [2.248, 2.705]}, "sum_of_those_bonds'_orders": 0.86, "ligand's_intrinsic_charge_e": -0.31}], "angles_degrees": {"C–In–C": [95, 104, 113, 128]}, "distance_between_the_centres_Å": 3.075, "bond_order_between_the_centres": 0.15, "centre's_charge_e": {"intrinsic": 0.95, "Bader": 1.25}, "dipole_moment_D": 0.01, "highest_filled_level_eV": -7.14, "orbital_gap_eV": 6.6, "zero_point_energy_kJ_per_mol": 558.4, "entropy_at_298_K_J_per_mol_K": 581, "strongest_harmonic_infrared_bands_[cm⁻¹,km/mol]": [[202, 70], [486, 79], [572, 244], [712, 131], [735, 175]], "atoms_Å": "In 0.000 0.000 0.000; C 2.053 -0.419 0.504; H 2.381 0.229 1.317; H 2.700 -0.244 -0.357; H 2.171 -1.459 0.811; C -0.426 2.195 -0.225; H -1.454 2.533 -0.365; H 0.033 2.241 -1.221; H 0.127 2.914 0.381; C -1.375 -1.254 -1.087; H -1.177 -1.191 -2.158; H -2.402 -0.935 -0.908; H -1.269 -2.295 -0.782; In -1.437 1.585 2.209; C -3.488 1.988 1.683; H -3.807 1.331 0.872; H -4.143 1.817 2.539; H -3.607 3.024 1.365; C -0.990 -0.606 2.442; H 0.041 -0.934 2.580; H -1.444 -0.649 3.441; H -1.539 -1.334 1.844; C -0.082 2.852 3.308; H -0.282 2.778 4.379; H 0.951 2.549 3.132; H -0.200 3.894 3.012"}}, {"species": "InMe3", "name": "trimethylindium (TMIn)", "formula": "C3H9In", "spin": "singlet", "starts_relaxed": {"by the learned potential": 16, "by DFT, until clearly higher": 1}, "in_PBE0-D3(BJ)": {"bonds_to_the_centre": [{"ligand": "Me", "count": 3, "distances_Å": {"In–C": 2.163}, "bond_order": 0.84, "relaxed_force_constant_N_per_m": 185, "ligand's_intrinsic_charge_e": -0.34}], "angles_degrees": {"C–In–C": [119, 120, 121]}, "centre's_charge_e": {"intrinsic": 1.01, "Bader": 1.24}, "dipole_moment_D": 0.01, "highest_filled_level_eV": -7.01, "orbital_gap_eV": 6.14, "zero_point_energy_kJ_per_mol": 276.3, "entropy_at_298_K_J_per_mol_K": 379, "strongest_harmonic_infrared_bands_[cm⁻¹,km/mol]": [[504, 98], [710, 58], [732, 129], [3048, 50], [3151, 37]], "atoms_Å": "In 0.000 0.000 0.000; C -2.082 -0.588 -0.001; H -2.201 -1.500 0.588; H -2.418 -0.807 -1.016; H -2.722 0.183 0.427; C 0.680 1.683 1.179; H -0.148 2.204 1.658; H 1.224 2.389 0.549; H 1.369 1.337 1.953; C 1.444 -1.121 -1.160; H 2.089 -1.691 -0.488; H 0.962 -1.818 -1.846; H 2.083 -0.446 -1.732"}}], "notes_on_the_results": {"remarks": ["The dimer is bridged by 2 Me."]}, "run_times": ["search over shapes, conformers and spins, with the learned potential OrbMol-v2, 2 runs (13 to 26 atoms): 80 to 322 s each on 4 vCPUs (AMD EPYC).", "PBE0-D3(BJ) relaxations and vibrations, in the DFT code (26 atoms): 532 s on 16 vCPUs (Intel Xeon).", "single points in four functionals, with PBE0's charges and bond orders, in the DFT code (26 atoms): 188 s on 16 vCPUs (AMD EPYC).", "PBE0-D3(BJ) relaxations and vibrations, in the DFT code (13 atoms): 58 s on 4 vCPUs (AMD EPYC).", "single points in four functionals, with PBE0's charges and bond orders, in the DFT code (13 atoms): 92 s on 4 vCPUs (AMD EPYC).", "PBE0 single points without and with spin–orbit coupling, in the DFT code (26 atoms): 27 s on 8 vCPUs (AMD EPYC).", "CCSD(T) in a triple-zeta basis, and MP2 in a quadruple-zeta one, in the DFT code (26 atoms): 36 s on one H200.", "PBE0 single points without and with spin–orbit coupling, in the DFT code (13 atoms): 5 s on 4 vCPUs (AMD EPYC).", "CCSD(T) in a triple-zeta basis, and MP2 in a quadruple-zeta one, in the DFT code (13 atoms): 23 s on 16 vCPUs (AMD EPYC)."]}